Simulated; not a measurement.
{"formula": "MgRh2Al", "space_group": "Fm-3m", "property": "optical response and colour of a metal", "method": {"name": "r²SCAN", "program": "dft", "known_error": "In our tests on 21 metals, its reflectance near 633 nm missed the measured one by 4 percentage points in the median, but by 19 to 28 in copper, TiN and AuAl₂, and in an earlier test by 38 in VN."}, "notes": ["The spectrum is that of independent particles, without local fields or spin–orbit coupling. The free electrons' damping isn't calculated, but taken as 0.1 eV. The transitions between bands are smeared by 0.1 eV, and their lifetimes, which would smooth peaks and dips, are left out.", "A reflectance is a flat surface's at normal incidence, and the colour is that of its mirror reflection in daylight. They and ε are means over polarisations. The film is free-standing and has that mean ε, and the sunlight is AM1.5G. The sphere is far smaller than the wavelength, and a value for a range is a mean over photon energy. The dip is the lowest clear local minimum from 390 to 750 nm, and its place is only rough.", "The lowest plasmon is taken as the first energy at which ε₁ rises through zero with an ε₂ under 2, or under 5 if that zero is sharp. The strongest peak of energy loss can lie far higher. Over 8 eV ε₁ often grazes zero, so the plasmon can be many eV wide, and another zero could have counted. Its energy hasn't been tested against measurement."], "structure": {"cell": {"a": 6.041}, "sites": [["Mg", "4a", 0, 0, 0], ["Rh", "8c", 0.25, 0.25, 0.25], ["Al", "4b", 0.5, 0.5, 0.5]], "relaxed_in": "r²SCAN", "starting_structure": "a calculated one from the Open Quantum Materials Database"}, "values": {"unscreened_plasma_energy_of_free_electrons_eV": 6.28, "lowest_plasmon_eV": 18.51, "interband_onset_eV": null, "reflectance_percent": {"450 nm": 47, "550 nm": 52, "633 nm": 55, "650 nm": 55}, "permittivity_at_633_nm": {"ε1": -3.6, "ε2": 16}, "dip_in_reflectance": {"wavelength_nm": 430, "reflectance_percent": 40}, "interband_ε2": {"0.5 eV": 16, "0.75 eV": 17, "1 eV": 17, "1.25 eV": 15, "1.5 eV": 14, "2 eV": 15, "3 eV": 11, "5 eV": 4.3}, "plasmonic_quality_−ε1/ε2_at_633_nm": 0.23, "colour_CIELAB": {"L*": 78, "a*": -1, "b*": 5, "C*": 5}, "sunlight_absorbed_by_an_opaque_piece_percent": 39, "daylight_through_a_10_nm_film_percent": 31, "absorption_of_a_small_sphere_in_water_um2_per_um3": {"400 to 700 nm": 22, "700 to 1350 nm": 7.3}, "mean_interband_ε2_from_800_to_2500_nm": 16}, "ground_state": {"method": "r²SCAN", "program": "dft", "energy_above_hull_meV_per_atom": 0, "magnetic_order": "none"}, "notes_on_the_results": {"notes": ["The mean ε₁ first rises through zero at 2.87 eV, but with an ε₂ of 9.0 that is too damped to count as a plasmon. The lowest zero that is sharp, or has little loss, is the plasmon at 18.51 eV.", "Up to 8 eV, the mean ε₂ of the transitions between bands has a local peak of 9.6 at 5.5 eV. It is already over 1 at 0.3 eV, the lowest energy that is looked at, so no onset is given. A clear window, in which it stays under 1 just above the plasmon, is looked for only where the plasmon lies under 5 eV.", "Between 0.5 and 5 eV, a small sphere of it in water absorbs with its most prominent peak at 4.34 eV, where its cross-section for each volume is 70 μm² per μm³ and ε is −0.66 + 5.0i. The sphere's plasmon needs ε₁ near −3.5 and a small ε₂."]}, "run_times": {"this_property": ["r²SCAN single point with independent-particle optics (4 atoms, 10×10×10 k-mesh, 52 bands, k·p interpolation between the k-points): 16 s on 4 vCPUs (AMD EPYC)."]}}